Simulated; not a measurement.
{"formula": "C12H17AlK4O18", "space_group": "P-1", "property": "relaxed structure and formation energy", "method": {"name": "r²SCAN+rVV10", "program": "dft", "known_error": "On molecular and organic crystals with hydrogen in our tests, none with a Hubbard U, it put 14 formation energies 0.1 eV per atom below their measured enthalpies, and made volumes 5% too small, on average. Its competing phases and elements may have used one too. Put on one zero, their energies agreed within 0.13 meV per atom in nine of ten, but about one magnetic run in fifty ended in another state."}, "notes": ["The hull is built from a list of measured and predicted phases of these elements, in the same method. Most of those were relaxed by a learned potential and then loosely by DFT, which in a few left the potential's cell as it was.", "The formation energy leaves out zero-point energy, which matters with so much hydrogen.", "An organic compound can lie far above the hull and still keep, since its bonds change only over high barriers.", "The groups are judged by their atoms' distances, and leave out bonds to metals.", "A label such as K1 counts that element's sites, in the structure's order.", "Our list of phases has no other structure of this formula, so none was compared.", "The gap in r²SCAN+rVV10 is typically 20 to 30% too narrow, by our tests."], "values": {"formation_energy_eV_per_atom": -1.153, "energy_above_hull_meV_per_atom": 90, "cohesive_energy_eV_per_atom": 4.82, "band_gap_eV": 4.87, "gap_is_direct": false, "least_direct_gap_eV": 4.92, "density_g_per_cm3": 2.02, "volume_Å3_per_atom": 10.0, "magnetic_order": "none", "covalent_groups_of_non_metals_per_formula_unit": {"C6H5O7": 1, "C6H4O7": 1, "H2O": 4}, "dimensions_of_bonding": 3, "is_polar": false, "nearest_neighbours_Å": {"H–O": 0.97, "H–C": 1.09, "C–O": 1.24, "Al–O": 1.83, "K–O": 2.72}, "neighbours": {"K1": "9 O (8 at 2.72 to 3.05 and 1 at 3.46 Å) [1 more O at 4.00 Å]", "K2": "10 O at 2.78 to 3.16 Å [1 more O at 3.50 Å]", "Al": "6 O (2 at 1.83, 2 at 1.91 and 2 at 1.95 Å) [AlO₆ octahedron, angles 86 to 94°]", "H1": "2 O at 1.21 Å (180° apart)", "H2, H3, H4 and H9": "1 C at 1.09 to 1.10 Å", "H5": "1 O at 0.97 Å, facing 1 O at 2.04 Å (O–H···O 137°)", "H6 and H7": "1 O at 0.97 to 0.98 Å, facing 1 O at 1.80 to 1.81 Å (O–H···O 148 to 162°)", "H8": "1 O at 1.00 Å, facing 1 O at 1.62 Å (O–H···O 175°)", "C1, C2 and C6": "2 O at 1.24 to 1.30 Å (122 to 124° apart) and 1 C at 1.51 to 1.55 Å", "C3 and C5": "2 H at 1.09 to 1.10 Å (106 to 110° apart) and 2 C at 1.51 to 1.54 Å (C–C–C 106 to 114°)", "C4": "1 O at 1.40 Å and 3 C (1 at 1.53, 1 at 1.54 and 1 at 1.55 Å)", "O1": "1 C at 1.29 Å, 1 Al at 1.95 Å (C–O–Al 130°) and 2 K at 2.82 and 2.85 Å", "O2": "1 C at 1.24 Å and 2 K at 2.83 and 3.05 Å", "O3": "1 C at 1.24 Å and 2 K at 2.72 and 3.08 Å", "O4": "1 C at 1.28 Å, 1 Al at 1.91 Å (C–O–Al 110°) and 3 K (1 at 2.78, 1 at 3.46 and 1 at 3.50 Å)", "O5": "1 C at 1.40 Å, 1 Al at 1.83 Å (C–O–Al 108°) and 1 K at 2.92 Å", "O6": "1 C at 1.24 Å and 3 K (1 at 2.77, 1 at 2.82 and 1 at 2.84 Å)", "O7": "2 H at 0.97 and 0.98 Å (108° apart) and 2 K at 2.77 and 2.85 Å (K–O–K 97°)", "O8": "2 H at 0.97 and 1.00 Å (106° apart) and 2 K at 2.80 and 3.16 Å (K–O–K 84°)", "O9": "1 H at 1.21 Å, 1 C at 1.30 Å and 3 K (1 at 2.88, 1 at 2.98 and 1 at 3.05 Å)"}, "shortest_distances_of_other_pairs_Å": {"K–C": 3.16, "K–Al": 3.72}, "lowest_mixture_of_other_formulas": [{"formula": "H2O", "space_group": "R-3", "share_of_atoms": 0.317, "formation_energy_eV_per_atom": -1.067, "structure_is_from": "the Materials Project"}, {"formula": "K4(CO3)2·3H2O", "space_group": "C2/c", "share_of_atoms": 0.202, "formation_energy_eV_per_atom": -1.595, "structure_is_from": "the Materials Project"}, {"formula": "KAl(CO3)(OH)2", "space_group": "Cmcm", "share_of_atoms": 0.192, "formation_energy_eV_per_atom": -2.031, "structure_is_from": "the Materials Project"}, {"formula": "C", "share_of_atoms": 0.173}, {"formula": "KHCO3", "space_group": "P-1", "share_of_atoms": 0.115, "formation_energy_eV_per_atom": -1.664, "structure_is_from": "the Materials Project"}], "energy_above_that_mixture_meV_per_atom": 90}, "structure": {"cell": {"a": 7.206, "b": 9.246, "c": 9.442, "alpha": 64.2, "beta": 70.52, "gamma": 70.3}, "sites": [["K", "2i", 0.0478, 0.493, 0.2328], ["K", "2i", 0.4847, 0.2399, 0.9364], ["Al", "1a", 0, 0, 0], ["H", "1e", 0.5, 0.5, 0], ["H", "2i", 0.0619, 0.078, 0.5156], ["H", "2i", 0.253, 0.1213, 0.5553], ["H", "2i", 0.2408, 0.7606, 0.602], ["H", "2i", 0.3351, 0.4701, 0.5328], ["H", "2i", 0.36, 1.0163, 0.2734], ["H", "2i", 0.4315, 0.2885, 0.6342], ["H", "2i", 0.4033, 0.0201, 0.7803], ["H", "2i", 0.4403, 0.8278, 0.6108], ["C", "2i", 0.0417, 0.7833, 0.3311], ["C", "2i", 0.0562, 0.1388, 0.1703], ["C", "2i", 0.1096, 0.0817, 0.6117], ["C", "2i", 0.1485, 0.9128, 0.7465], ["C", "2i", 0.3026, 0.7832, 0.6798], ["C", "2i", 0.3429, 0.6284, 0.8235], ["O", "2i", 0.093, 0.8091, 0.1791], ["O", "2i", 0.109, 0.6516, 0.4328], ["O", "2i", 0.1382, 0.1804, 0.2386], ["O", "2i", 0.1374, 0.1225, 0.0331], ["O", "2i", 0.2186, 0.9265, 0.861], ["O", "2i", 0.2098, 0.5503, 0.9073], ["O", "2i", 0.3549, 0.396, 0.6397], ["O", "2i", 0.4783, 0.9288, 0.2601], ["O", "2i", 0.4826, 0.4117, 0.1411]], "relaxed_in": "r²SCAN+rVV10", "before_relaxation": {"source": "a measured one from the Crystallography Open Database", "space_group": "P-1", "cell": {"a": 7.316, "b": 9.454, "c": 9.569, "alpha": 64.22, "beta": 69.87, "gamma": 69.98}, "sites": [["K", "2i", 0.0495, 0.4886, 0.2353], ["K", "2i", 0.4868, 0.2372, 0.9366], ["Al", "1a", 0, 0, 0], ["H", "1e", 0.5, 0.5, 0], ["H", "2i", 0.0695, 0.0736, 0.5391], ["H", "2i", 0.2386, 0.1089, 0.5597], ["H", "2i", 0.2462, 0.7704, 0.6185], ["H", "2i", 0.3642, 0.4504, 0.5432], ["H", "2i", 0.3942, 0.989, 0.2761], ["H", "2i", 0.4066, 0.3058, 0.6301], ["H", "2i", 0.4203, 0.0235, 0.7753], ["H", "2i", 0.4258, 0.8204, 0.624], ["C", "2i", 0.0329, 0.788, 0.3289], ["C", "2i", 0.0552, 0.137, 0.1678], ["C", "2i", 0.1116, 0.0767, 0.6161], ["C", "2i", 0.148, 0.9124, 0.7497], ["C", "2i", 0.3018, 0.7849, 0.6844], ["C", "2i", 0.3426, 0.6314, 0.8242], ["O", "2i", 0.0877, 0.8124, 0.1786], ["O", "2i", 0.0932, 0.6596, 0.4288], ["O", "2i", 0.1341, 0.1805, 0.2327], ["O", "2i", 0.1382, 0.118, 0.0332], ["O", "2i", 0.2159, 0.9263, 0.8629], ["O", "2i", 0.2166, 0.5502, 0.904], ["O", "2i", 0.3541, 0.3978, 0.6277], ["O", "2i", 0.4822, 0.9269, 0.2608], ["O", "2i", 0.4866, 0.4061, 0.1407]]}}, "measured": ["Measured at 298 K: a = 7.316 Å, b = 9.454 Å, c = 9.569 Å, α = 64.22°, β = 69.87° and γ = 69.98° (Inorganic Chemistry, 2001; COD 4319485). The relaxed volume is 4.5% smaller. In the measured cell, the relaxed fractional coordinates put every atom but H within 0.13 Å of its measured place, and every H within 0.29 Å. A measured place of H is often rough, above all where it was found with X-rays, which hardly see H and put it too near the atom that it is bonded to."], "notes_on_the_results": {"notes": ["DFT reaches this structure both by itself and after a learned potential has taken the relaxation's first steps. No distortion of lower symmetry was looked for, except any that an order of spins or orbitals brings, so the crystal may be unstable against one.", "The formation energy is relative to bcc K, fcc Al, H₂ molecules, graphite and O₂ molecules.", "No moments survive from a start with parallel spins.", "The band gap is indirect, from the zone-boundary point k = (0.5, 0.5, 0.5) to the zone-boundary point k = (0.5, 0, 0). The least direct gap lies at the zone-boundary point k = (0.5, 0, 0.5). Here k is in the reciprocal axes of the conventional cell."]}, "run_times": {"relaxation_and_ground_state": ["The learned potential PET-MAD, first guess at the structure, which DFT may not use (52 atoms): 34 s on 4 vCPUs (AMD EPYC).", "r²SCAN+rVV10 single point, 3 runs (52 atoms): from 12 s to 26 s (both of those: 24 k-points, spin-polarised) on 16 vCPUs (AMD EPYC), summing to 60 s.", "r²SCAN+rVV10 relaxation, 2 runs (52 atoms): 22 s (12 k-points, 11 steps) and 32 s (24 k-points, 9 steps) on 16 vCPUs (AMD EPYC).", "r²SCAN+rVV10 single point with band energies, 3 runs (52 atoms, 24 k-points): from 20 s (bands at 67 k-points) to 33 s (bands at 108 k-points) on 16 vCPUs (AMD EPYC), summing to 74 s.", "Together these used 52 vCPU-minutes."]}}